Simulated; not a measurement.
{"material": "amorphous Y₀.₉Ta₀.₁O₁.₆ on GaN", "family": "amorphous insulators on GaN and silicon carbide", "design": {"channel": "GaN", "host": "Y", "guest": "Ta", "share": 0.1, "nitrogen": 0}, "what": "one cell of amorphous Y₀.₉Ta₀.₁O₁.₆", "formula": "Ta4Y34O61", "method": "Quenched from the melt with the learned potential PET-MAD, which also gave the vibrations, and relaxed with its cell in r²SCAN (our DFT code). The gap with vibrations is from one snapshot, so its difference from the gap at rest is noisy. A gap is at Γ. It passes over one filled level for every 20 anions, and up to as many empty ones that are spread over fewer than ten atoms. The optical permittivity is from r²SCAN in VASP.", "check_against_measurements": {"summary": "Barriers for holes were compared with 18 photoemission values from three groups, mostly of simple oxides on GaN. A change of insulator within one group's values was 0.63 eV off, against 1.03 eV for predicting no change, but among the metal oxides alone it was hardly better than predicting no change. Barriers for electrons failed the same check (1.6 eV off, no better than no change), and oxynitrides, the interface's own dipole and the other properties are unchecked.", "properties": {"barrier for holes": {"bar": "missed, with an error in a change of 0.63 eV, where 0.5 was allowed and predicting no change gives 1.03", "least_change_taken_as_resolved": "0.65 eV"}}, "failed": {"barrier for electrons": "an error in a change of 1.63 eV, against a bar of 0.50 and 1.60 for predicting no change"}}, "known_limit": "Against 12 measured cases on GaN and SiC, ten of this method's conduction edges were within about 0.8 eV, as often high as low. MgO's was about 3 eV too low, and that of an oxide of Al and Ti 1.5 eV too high. So a change in the barrier for electrons between insulators was no better than predicting none.", "caveats": ["By our own rule, a cell is partly crystallised if its cations' strongest Bragg peak is over half a perfect crystal's. Glassy ones have 0.15 to 0.4 of it, and some lie between.", "The hybrid's gaps of these glasses can miss those of real films by about 2 eV either way. Silica's is 9.9 eV against a measured 8.9 (Afanas'ev and Stesmans, 2000), and MgO's barriers on GaN are 2.3 eV for holes and 0.1 for electrons, against a measured 1.2 and 2.8 (Supardan and colleagues, 2019)."], "quench_ps": 13.8, "partly_crystallised": true, "density_g_cm3": 5.28, "optical_permittivity_zz": 3.776, "gap_ev": {"r2scan": 4.089, "hse06": 5.086, "dielectric_dependent_pbe0": 5.957, "dielectric_dependent_pbe0_with_vibrations": 5.752}, "cations": {"Ta": {"anions_around": 5.5, "median_bond_angstrom": 1.979}, "Y": {"anions_around": 6.382, "median_bond_angstrom": 2.288}}, "largest_force_left_ev_angstrom": 0.023, "structure_from_learned_potential": {"lattice_angstrom": [[11.414, 0.0, 0.0], [0.0, 11.414, 0.0], [0.0, 0.0, 11.414]], "sites_fractional": [["O", 0.2648, 0.755, 0.0054], ["Y", 0.1722, 0.4064, 0.3992], ["Y", 0.1346, 0.8906, 0.9531], ["Y", 0.2786, 0.9481, 0.3699], ["O", 0.8585, 0.5327, 0.6892], ["O", 0.8227, 0.8494, 0.1933], ["O", 0.2269, 0.2765, 0.5456], ["Y", 0.4351, 0.8043, 0.1001], ["Y", 0.8243, 0.3864, 0.8071], ["Y", 0.5697, 0.8081, 0.836], ["O", 0.7972, 0.2847, 0.6447], ["O", 0.0856, 0.8529, 0.3998], ["Y", 0.483, 0.332, 0.8384], ["Y", 0.3311, 0.5992, 0.8992], ["O", 0.7746, 0.1089, 0.9563], ["O", 0.9746, 0.7932, 0.8715], ["O", 0.5784, 0.8728, 0.201], ["O", 0.468, 0.1741, 0.9459], ["Y", 0.078, 0.4362, 0.9796], ["O", 0.0132, 0.0445, 0.9396], ["Y", 0.7052, 0.9929, 0.1042], ["Ta", 0.6568, 0.2822, 0.5653], ["O", 0.5176, 0.6804, 0.9663], ["O", 0.0017, 0.2922, 0.4417], ["O", 0.1025, 0.507, 0.5747], ["Y", 0.9275, 0.9057, 0.5599], ["O", 0.46, 0.9848, 0.7293], ["Y", 0.0843, 0.132, 0.5004], ["O", 0.2492, 0.0225, 0.5437], ["Y", 0.9836, 0.9436, 0.2611], ["O", 0.7768, 0.9357, 0.6802], ["O", 0.3883, 0.0947, 0.2626], ["Y", 0.7461, 0.6583, 0.5583], ["O", 0.3765, 0.4705, 0.7374], ["O", 0.5393, 0.2369, 0.6742], ["O", 0.6481, 0.1229, 0.2501], ["O", 0.452, 0.6255, 0.2072], ["Y", 0.2919, 0.8638, 0.6638], ["O", 0.3053, 0.2046, 0.7791], ["O", 0.89, 0.3963, 0.9824], ["O", 0.0454, 0.3237, 0.7939], ["Y", 0.9092, 0.4406, 0.508], ["Y", 0.6268, 0.9359, 0.5683], ["O", 0.4727, 0.0034, 0.4576], ["O", 0.0513, 0.832, 0.1164], ["O", 0.5666, 0.4183, 0.1929], ["Ta", 0.3833, 0.6656, 0.3586], ["O", 0.0157, 0.0553, 0.6688], ["O", 0.2308, 0.5239, 0.0653], ["Ta", 0.3878, 0.0471, 0.888], ["O", 0.2265, 0.594, 0.3252], ["O", 0.9257, 0.042, 0.4265], ["Y", 0.1052, 0.6812, 0.4712], ["O", 0.11, 0.2525, 0.0315], ["O", 0.328, 0.7603, 0.4903], ["O", 0.611, 0.4574, 0.5766], ["O", 0.0076, 0.5258, 0.3612], ["O", 0.1301, 0.7714, 0.6486], ["O", 0.3916, 0.5124, 0.4399], ["Y", 0.3745, 0.4433, 0.1627], ["O", 0.2374, 0.9769, 0.8097], ["O", 0.6054, 0.7411, 0.6564], ["O", 0.7642, 0.5711, 0.3826], ["O", 0.738, 0.3414, 0.422], ["O", 0.2582, 0.3254, 0.2516], ["Y", 0.8798, 0.7439, 0.0437], ["Y", 0.6917, 0.7485, 0.2872], ["Y", 0.3729, 0.1596, 0.6021], ["Y", 0.879, 0.4977, 0.2174], ["O", 0.4333, 0.4481, 0.9822], ["Y", 0.2273, 0.1637, 0.1569], ["Y", 0.826, 0.1861, 0.3383], ["O", 0.9978, 0.59, 0.0936], ["Y", 0.4637, 0.5963, 0.6181], ["O", 0.1476, 0.5469, 0.8312], ["Y", 0.8553, 0.9763, 0.8469], ["O", 0.1425, 0.0673, 0.2958], ["Y", 0.5917, 0.4669, 0.3729], ["O", 0.8827, 0.3133, 0.2105], ["O", 0.5464, 0.6699, 0.4203], ["Y", 0.6125, 0.5196, 0.0325], ["O", 0.6507, 0.4226, 0.8711], ["O", 0.7439, 0.8336, 0.4589], ["O", 0.9295, 0.7096, 0.5595], ["O", 0.3911, 0.7216, 0.7537], ["O", 0.2774, 0.0327, 0.0189], ["O", 0.4862, 0.9318, 0.9592], ["Y", 0.1138, 0.1438, 0.8151], ["O", 0.7382, 0.8555, 0.947], ["O", 0.6691, 0.1245, 0.491], ["O", 0.3133, 0.7976, 0.2563], ["Y", 0.9146, 0.2068, 0.0504], ["Y", 0.1959, 0.4011, 0.7], ["Ta", 0.5221, 0.1251, 0.3525], ["O", 0.7479, 0.6214, 0.1309], ["Y", 0.1618, 0.6763, 0.1555], ["O", 0.4975, 0.2673, 0.4327], ["O", 0.8718, 0.0774, 0.1825], ["Y", 0.0141, 0.6546, 0.7379]]}, "structure_after_r2scan": {"lattice_angstrom": [[11.401, -0.055, -0.138], [-0.055, 11.361, -0.323], [-0.138, -0.323, 11.477]], "sites_fractional": [["O", 0.2642, 0.7554, 0.007], ["Y", 0.1688, 0.4097, 0.3886], ["Y", 0.1353, 0.888, 0.9512], ["Y", 0.277, 0.9496, 0.3762], ["O", 0.8571, 0.5375, 0.685], ["O", 0.8233, 0.8447, 0.1973], ["O", 0.2231, 0.2879, 0.5244], ["Y", 0.4319, 0.8142, 0.1093], ["Y", 0.8214, 0.3963, 0.8059], ["Y", 0.5695, 0.8038, 0.843], ["O", 0.7896, 0.2785, 0.6543], ["O", 0.0883, 0.8544, 0.3981], ["Y", 0.4728, 0.3342, 0.8285], ["Y", 0.3307, 0.602, 0.8983], ["O", 0.7719, 0.096, 0.9623], ["O", 0.9743, 0.7886, 0.8722], ["O", 0.5795, 0.8767, 0.2191], ["O", 0.4402, 0.1831, 0.9417], ["Y", 0.08, 0.4318, 0.9732], ["O", 0.0178, 0.0426, 0.9326], ["Y", 0.7056, 0.9846, 0.1066], ["Ta", 0.6545, 0.2797, 0.5659], ["O", 0.5121, 0.685, 0.9727], ["O", 0.9946, 0.2932, 0.437], ["O", 0.0994, 0.5145, 0.5703], ["Y", 0.921, 0.9136, 0.5564], ["O", 0.4731, 0.9655, 0.758], ["Y", 0.0814, 0.1374, 0.4981], ["O", 0.2493, 0.0295, 0.5513], ["Y", 0.9852, 0.9434, 0.261], ["O", 0.7793, 0.9421, 0.6821], ["O", 0.3872, 0.0836, 0.269], ["Y", 0.7456, 0.6627, 0.5595], ["O", 0.3755, 0.4752, 0.7317], ["O", 0.5368, 0.2299, 0.67], ["O", 0.649, 0.1222, 0.2478], ["O", 0.4483, 0.6292, 0.2034], ["Y", 0.2988, 0.87, 0.6666], ["O", 0.2889, 0.2384, 0.7513], ["O", 0.891, 0.3891, 0.9827], ["O", 0.0435, 0.3265, 0.7906], ["Y", 0.909, 0.4505, 0.4972], ["Y", 0.6218, 0.9356, 0.5783], ["O", 0.4689, 0.9999, 0.465], ["O", 0.0529, 0.8347, 0.1116], ["O", 0.5642, 0.4219, 0.1896], ["Ta", 0.3856, 0.6653, 0.3578], ["O", 0.0226, 0.0595, 0.6613], ["O", 0.2308, 0.5248, 0.0625], ["Ta", 0.3998, 0.0306, 0.9084], ["O", 0.2256, 0.5963, 0.323], ["O", 0.9229, 0.0431, 0.4234], ["Y", 0.1083, 0.6868, 0.4723], ["O", 0.1169, 0.2469, 0.024], ["O", 0.3306, 0.7598, 0.4947], ["O", 0.6048, 0.4532, 0.5782], ["O", 0.0069, 0.5274, 0.3547], ["O", 0.1384, 0.7748, 0.6549], ["O", 0.3928, 0.5099, 0.4296], ["Y", 0.3719, 0.4416, 0.156], ["O", 0.249, 0.988, 0.8216], ["O", 0.6052, 0.7413, 0.6601], ["O", 0.7644, 0.5659, 0.3836], ["O", 0.7372, 0.3372, 0.4283], ["O", 0.2589, 0.3242, 0.2439], ["Y", 0.8819, 0.7387, 0.0437], ["Y", 0.6919, 0.7459, 0.2893], ["Y", 0.3652, 0.1806, 0.5838], ["Y", 0.8788, 0.4961, 0.2071], ["O", 0.4284, 0.4494, 0.9766], ["Y", 0.2289, 0.1546, 0.1593], ["Y", 0.829, 0.1878, 0.3348], ["O", 0.999, 0.5888, 0.0921], ["Y", 0.4602, 0.5965, 0.6159], ["O", 0.1459, 0.5485, 0.8306], ["Y", 0.8556, 0.9636, 0.8532], ["O", 0.1431, 0.071, 0.3006], ["Y", 0.5916, 0.4588, 0.3736], ["O", 0.8807, 0.312, 0.2089], ["O", 0.5488, 0.6665, 0.422], ["Y", 0.6047, 0.5234, 0.0337], ["O", 0.6466, 0.427, 0.8692], ["O", 0.7397, 0.8343, 0.4653], ["O", 0.9316, 0.715, 0.5584], ["O", 0.3906, 0.7237, 0.7569], ["O", 0.2954, 0.0053, 0.0394], ["O", 0.5148, 0.9396, 0.986], ["Y", 0.1179, 0.1497, 0.8136], ["O", 0.7423, 0.8428, 0.9487], ["O", 0.668, 0.1174, 0.4877], ["O", 0.3144, 0.7981, 0.2622], ["Y", 0.9149, 0.2019, 0.048], ["Y", 0.1913, 0.4035, 0.6943], ["Ta", 0.5291, 0.1096, 0.3545], ["O", 0.749, 0.6204, 0.1301], ["Y", 0.1642, 0.6797, 0.1546], ["O", 0.4993, 0.2583, 0.4293], ["O", 0.8782, 0.0743, 0.1788], ["Y", 0.0188, 0.6552, 0.7313]]}, "run_times": ["r²SCAN and HSE06 on the channel's crystal in our DFT code (4 atoms): 11 s on 16 vCPUs (Intel Xeon).", "melt, quench and vibrations of the glass with PET-MAD, 6 runs (99 atoms): 1,136 to 1,350 s each on 4 vCPUs (AMD EPYC, Intel Xeon).", "r²SCAN relaxation of the glass in our DFT code, 6 runs (99 atoms): 85 to 481 s each on 16 vCPUs (AMD EPYC, Intel Xeon).", "levels of the glass in our DFT code, once with HSE06 and twice with dielectric-dependent PBE0, 6 runs (99 atoms): 173 to 335 s each on 16 vCPUs (AMD EPYC).", "melt and quench of the insulator on the channel with PET-MAD, 10 runs (281 atoms): 1,402 to 5,610 s each on 16 vCPUs (AMD EPYC).", "r²SCAN relaxation of the stack in our DFT code, 10 runs (371 atoms): 332 to 709 s each on 16 vCPUs (AMD EPYC, Intel Xeon)."]}